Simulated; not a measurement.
{"formula": "NaNi2O4", "space_group": "Pc", "property": "relaxed structure and formation energy", "method": {"name": "r²SCAN+U (U = 2.4 eV on Ni)", "program": "dft", "known_error": "On oxides and halides with a U in our tests, it missed measured formation enthalpies by 0.03 eV per atom and volumes by 1% on average. Its competing phases and elements may have used any of our builds. Put on one zero, their energies agreed within 0.13 meV per atom in nine of ten, but about one magnetic run in fifty ended in another state."}, "notes": ["A learned potential took the relaxation's first steps, and DFT finished it. No distortion of lower symmetry was looked for, except any that an order of spins or orbitals brings, so the crystal may be unstable against one.", "The hull is built from a list of measured and predicted phases of these elements, in the same method. Most of those were relaxed by a learned potential and then loosely by DFT, which in a few left the potential's cell as it was.", "The energies of the metals with a U, and of O₂, F₂ and Cl₂, each have a shift that is fitted to measured formation enthalpies.", "A label such as Na1 counts that element's sites, in the structure's order.", "The formation energy is relative to bcc Na, Ni's fitted energy and O₂'s fitted energy.", "The relaxed crystal is itself among the listed phases, one from the Materials Project.", "In our tests on oxides, the gap in r²SCAN with a U missed measured ones by 0.5 eV on average, and was about as often too wide as too narrow.", "r²SCAN+U can choose the wrong magnetic order, or give one to a crystal that really has none."], "caution": "Some of these results are doubtful; see the notes after them.", "values": {"formation_energy_eV_per_atom": -1.147, "energy_above_hull_meV_per_atom": 8, "band_gap_eV": 0.6, "gap_is_direct": false, "least_direct_gap_eV": 0.67, "density_g_per_cm3": 4.42, "volume_Å3_per_atom": 10.98, "magnetic_order": "ferrimagnetic", "kind_of_order_is_decided_in_this_method": true, "net_moment_μB_per_formula_unit": 0.0, "dimensions_of_bonding": 3, "is_polar": true, "nearest_neighbours_Å": {"Ni–O": 1.84, "Na–O": 2.32}, "neighbours": {"Na1 and Na2": "6 O at 2.32 to 2.56 Å [distorted NaO₆ trigonal prism]", "Ni1 and Ni4": "6 O at 1.85 to 2.08 Å [NiO₆ octahedron, uneven bonds, angles 80 to 100°]", "Ni2 and Ni3": "6 O at 1.84 to 1.89 Å [NiO₆ octahedron, angles 82 to 97°]", "O1 and O4": "3 Ni at 1.88 to 1.93 Å and 2 Na at 2.44 to 2.56 Å", "O2 and O7": "3 Ni at 1.84 to 2.05 Å and 1 Na at 2.32 Å", "O3 and O6": "3 Ni at 1.86 to 1.88 Å and 1 Na at 2.34 to 2.36 Å", "O5 and O8": "3 Ni at 1.85 to 2.08 Å and 2 Na at 2.39 to 2.44 Å"}, "shortest_distances_of_other_pairs_Å": {"Ni–Ni": 2.79, "Na–Ni": 2.8, "Na–Na": 3.35}, "lowest_mixture_of_other_formulas": [{"formula": "Na2Ni3O6", "space_group": "C2/m", "share_of_atoms": 0.786, "formation_energy_eV_per_atom": -1.23, "structure_is_by_analogy": true}, {"formula": "Ni7O8", "space_group": "Fm-3m", "share_of_atoms": 0.153, "formation_energy_eV_per_atom": -1.166, "structure_is_from": "our own calculations"}, {"formula": "O2", "share_of_atoms": 0.061}], "energy_above_that_mixture_meV_per_atom": -3}, "structure": {"cell": {"a": 5.692, "b": 4.838, "c": 12.388, "beta": 115.68}, "sites": [["Na", "2a", 0, 0.0164, 0], ["Na", "2a", 0.5023, 0.3585, 0.4978], ["Ni", "2a", 0.2585, 0.006, 0.7507], ["Ni", "2a", 0.507, 0.5023, 0.7496], ["Ni", "2a", 0.7502, -0.0006, 0.2468], ["Ni", "2a", 0.9992, 0.4968, 0.2465], ["O", "2a", 0.0833, 0.1549, 0.3347], ["O", "2a", 0.1955, 0.3152, 0.1608], ["O", "2a", 0.3299, 0.3462, 0.8324], ["O", "2a", 0.4226, 0.1692, 0.6612], ["O", "2a", 0.6143, 0.1805, 0.3421], ["O", "2a", 0.6717, 0.3363, 0.1628], ["O", "2a", 0.8185, 0.3155, 0.8383], ["O", "2a", 0.8899, 0.1743, 0.6544]], "relaxed_in": "r²SCAN+U (U = 2.4 eV on Ni)", "before_relaxation": {"source": "a calculated one from the Materials Project", "space_group": "Pc", "cell": {"a": 5.688, "b": 4.847, "c": 12.333, "beta": 116.07}, "sites": [["Na", "2a", 0, 0.0128, 0], ["Na", "2a", 0.5003, 0.3586, 0.4966], ["Ni", "2a", 0.2571, 0.0033, 0.7507], ["Ni", "2a", 0.5048, 0.4996, 0.7491], ["Ni", "2a", 0.7485, 0.0021, 0.246], ["Ni", "2a", 0.9975, 0.4996, 0.246], ["O", "2a", 0.0844, 0.1574, 0.3346], ["O", "2a", 0.1909, 0.318, 0.1605], ["O", "2a", 0.3272, 0.343, 0.8322], ["O", "2a", 0.4177, 0.1655, 0.6604], ["O", "2a", 0.6136, 0.1822, 0.3423], ["O", "2a", 0.6697, 0.3393, 0.1618], ["O", "2a", 0.8196, 0.3142, 0.838], ["O", "2a", 0.8875, 0.1721, 0.6534]]}}, "notes_on_the_results": {"notes": ["Through its 6 O, Na1 shares faces with 2 Ni, edges with 2 Na, and corners with 12 Ni. Through its 6 O, Na2 shares edges with 2 Na and 6 Ni, and corners with 6 Ni. Through their 6 O, Ni1 and Ni3 each share a face with 1 Na, edges with 1 Na and 6 Ni, and corners with 5 Na. Through their 6 O, Ni2 and Ni4 each share edges with 2 Na and 6 Ni, and corners with 4 Na.", "The crystal lies 8 meV per atom above another structure of this formula, one from our own calculations in space group P2_1/m. That structure has a formation energy of −1.155 eV per atom and 11.0 Å³ per atom, and is listed with 14 atoms in its primitive cell. On its own mesh of k-points, that structure's gap is 0.6 eV in r²SCAN+U (a full calculation may find another magnetic order, and a gap that differs by about 1 eV).", "Its opposed Ni moments are equal, as in an antiferromagnet, and it counts as ferrimagnetic only because no symmetry relates their sites.", "Occupations of the d shells' natural orbitals, out of 1 for each spin, with U = 2.4 eV on Ni: Ni1, majority 1.00, 0.99 × 3, 0.59 and minority 0.99 × 3, 0.37, 0.26; Ni2, majority 1.00 × 2, 0.99, 0.55, 0.54 and minority 1.00 × 2, 0.99, 0.53, 0.51; Ni3, majority 1.00 × 2, 0.99, 0.54 × 2 and minority 1.00 × 2, 0.99, 0.53, 0.52; Ni4, majority 1.00, 0.99 × 3, 0.59 and minority 0.99 × 3, 0.36, 0.26.", "The electrons with a U may settle in several states, and this is the lowest that a search found in this cell.", "The band gap runs from the top of the valence bands at a point near k = (0, 0.26, 0) in the spin of the negative moments to the bottom of the conduction bands at the zone-boundary point k = (0, 0.5, 0) in the other. The least direct gap within one spin lies at the zone-boundary point k = (0, 0.5, 0). Here k is in the reciprocal axes of the conventional cell."]}, "run_times": {"relaxation_and_ground_state": ["The learned potential PET-OMat, first guess at the structure, which DFT may not use (28 atoms): 17 s on 4 vCPUs (AMD EPYC).", "r²SCAN+U single point, 26 runs (spin-polarised): from 9 s (28 atoms, 48 k-points, light settings) to 1.7 min (56 atoms, 30 k-points, light settings) on 16 vCPUs, summing to 20 min.", "r²SCAN+U single point, 9 runs (28 atoms): from 58 s (18 k-points, spin-polarised, light settings) to 3.2 min (24 k-points, spin-polarised) on 4 vCPUs (Intel Xeon), summing to 14 min.", "r²SCAN+U search for the lowest filling of the orbitals, 3 runs (28 atoms, 8 k-points, spin-polarised, light settings): 77 s to 5.0 min each on 4 vCPUs (Intel Xeon), summing to 11 min.", "r²SCAN+U relaxation (28 atoms, 60 k-points, spin-polarised, 7 steps): 33 s on 16 vCPUs (AMD EPYC).", "r²SCAN+U single point with band energies, 3 runs (28 atoms, 128 k-points, spin-polarised): from 55 s (bands at 137 k-points) to 1.9 min (bands at 26 k-points) on 16 vCPUs, summing to 4.3 min.", "Together these used 8.4 vCPU-hours."]}}